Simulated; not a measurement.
{"formula": "Sc3Co2", "space_group": "C2/m", "property": "a calculation that gave no result", "of": {"calculation": "magnetocrystalline anisotropy", "settings": {"functional": "r2SCAN", "self-consistent": false}}, "method": {"name": "magnetocrystalline anisotropy, for the crystal as relaxed in r²SCAN", "program": "dft"}, "notes": ["The remaining notes are on the crystal's structure and ground state.", "r²SCAN puts the magnetic metals Cr, Fe and Co too low in energy beside many of their compounds, so one that has been made can seem unstable, most of all where that element is among its competing phases.", "r²SCAN can give a metal moments that are too large, or that the real one lacks, and can choose the wrong order."], "structure": {"cell": {"a": 13.387, "b": 3.32, "c": 8.797, "beta": 112.29}, "sites": [["Sc", "4i", 0.1009, 0, 0.1933], ["Sc", "4i", 0.36, 0, 0.108], ["Sc", "4i", 0.3642, 0, 0.4705], ["Co", "4i", 0.0265, 0, 0.6551], ["Co", "4i", 0.2467, 0, 0.7765]], "relaxed_in": "r²SCAN", "starting_structure": "a calculated one, made by putting other elements into a structure from the Materials Project or the Crystallography Open Database and relaxing it with the learned potential PET-OMat"}, "ground_state": {"method": "r²SCAN", "program": "dft", "energy_above_hull_meV_per_atom": 105, "magnetic_order": "antiferromagnetic"}, "notes_on_the_results": {"notes": ["The anisotropy is not settled, since the spins' response to spin–orbit coupling comes out unstable. An unstable response may be the method's fault, or the calculated collinear order may be no minimum."]}, "run_times": {"this_calculation": ["r²SCAN single point with force-theorem magnetic anisotropy, stopped by an error, 3 runs (10 atoms, 225 k-points, spin-polarised): 1.8 to 3.2 min each on 16 vCPUs (AMD EPYC), summing to 7.0 min."]}}